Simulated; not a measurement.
{"formula": "C15H12F2O2", "space_group": "P-1", "property": "relaxed structure and formation energy", "method": {"name": "r²SCAN+rVV10", "program": "dft", "known_error": "On molecular and organic crystals with hydrogen in our tests, none with a Hubbard U, it put 14 formation energies 0.1 eV per atom below their measured enthalpies, and made volumes 5% too small, on average. Its competing phases and elements may have used any of our builds. Put on one zero, their energies agreed within 0.13 meV per atom in nine of ten, but about one magnetic run in fifty ended in another state."}, "notes": ["The hull is built from a list of measured and predicted phases of these elements, in the same method. Most of those were relaxed by a learned potential and then loosely by DFT, which in a few left the potential's cell as it was.", "The formation energy leaves out zero-point energy, which matters with so much hydrogen.", "The cohesive energy is relative to free atoms, and not to free molecules.", "An organic compound can lie far above the hull and still keep, since its bonds change only over high barriers.", "The groups are judged by their atoms' distances, and leave out bonds to metals.", "A label such as C1 counts that element's sites, in the structure's order.", "The formation energy is relative to graphite, H₂ molecules, O₂ molecules and F₂ molecules.", "Our list of phases has no other structure of this formula, so none was compared.", "In a crystal of molecules, the gap in r²SCAN+rVV10 was typically 35 to 45% narrower than by G₀W₀ in our tests."], "values": {"formation_energy_eV_per_atom": -0.256, "energy_above_hull_meV_per_atom": 246, "cohesive_energy_eV_per_atom": 5.13, "band_gap_eV": 3.23, "gap_is_direct": true, "least_direct_gap_eV": 3.23, "density_g_per_cm3": 1.47, "volume_Å3_per_atom": 9.54, "magnetic_order": "none", "covalent_groups_of_non_metals_per_formula_unit": {"C15H12F2O2": 1}, "dimensions_of_bonding": 0, "is_polar": false, "nearest_neighbours_Å": {"C–H": 1.08, "C–O": 1.23, "C–F": 1.34, "C–C": 1.38}, "neighbours": {"C1, C3, C7, C12, C13, C14 and C15": "1 H at 1.08 to 1.09 Å and 2 C at 1.38 to 1.40 Å (C–C–C 116 to 123°)", "C2 and C6": "1 F at 1.34 to 1.35 Å and 2 C at 1.38 to 1.39 Å", "C4 and C11": "3 C at 1.39 to 1.50 Å", "C5": "3 H at 1.09 Å and 1 C at 1.50 Å", "C8": "2 H at 1.09 and 1.10 Å (109° apart), 1 O at 1.44 Å and 1 C at 1.50 Å (O–C–C 106°)", "C9 and C10": "1 O at 1.23 to 1.35 Å and 2 C at 1.40 to 1.50 Å", "H1, H2, H3, H4, H5, H6, H7, H8, H9, H10, H11 and H12": "1 C at 1.08 to 1.10 Å", "O1": "2 C at 1.35 and 1.44 Å (118° apart)", "O2": "1 C at 1.23 Å", "F1 and F2": "1 C at 1.34 to 1.35 Å"}, "lowest_mixture_of_other_formulas": [{"formula": "C", "share_of_atoms": 0.435}, {"formula": "(H3O)F", "space_group": "Pnma", "share_of_atoms": 0.323, "formation_energy_eV_per_atom": -1.363, "structure_is_from": "the Materials Project"}, {"formula": "CH4", "space_group": "I-43m", "share_of_atoms": 0.242, "formation_energy_eV_per_atom": -0.258, "structure_is_from": "the Materials Project"}], "energy_above_that_mixture_meV_per_atom": 246}, "structure": {"cell": {"a": 6.957, "b": 7.848, "c": 11.329, "alpha": 89.79, "beta": 105.09, "gamma": 97.78}, "sites": [["C", "2i", 0.0973, 0.1284, 0.3072], ["C", "2i", 0.0868, 0.7473, 0.5297], ["C", "2i", 0.1095, 0.2199, 0.5142], ["C", "2i", 0.0988, 0.8345, 0.7333], ["C", "2i", 0.1547, 0.3358, 0.8578], ["C", "2i", 0.1965, 0.1578, 0.4296], ["C", "2i", 0.1934, 0.7729, 0.651], ["C", "2i", 0.2027, 0.8528, 0.8669], ["C", "2i", 0.2331, 0.3305, 0.9939], ["C", "2i", 0.2844, 0.6606, 0.0308], ["C", "2i", 0.2927, 0.4909, 0.0723], ["C", "2i", 0.3409, 0.8001, 0.1152], ["C", "2i", 0.3588, 0.4694, 0.1985], ["C", "2i", 0.405, 0.7726, 0.2394], ["C", "2i", 0.4147, 0.6064, 0.2821], ["H", "2i", 0.0243, 0.4044, 0.8324], ["H", "2i", 0.1153, 0.2045, 0.8201], ["H", "2i", 0.1152, 0.9165, 0.9161], ["H", "2i", 0.1726, 0.0823, 0.2437], ["H", "2i", 0.1893, 0.2412, 0.6097], ["H", "2i", 0.2685, 0.407, 0.819], ["H", "2i", 0.3457, 0.7431, 0.6805], ["H", "2i", 0.3535, 0.9259, 0.8844], ["H", "2i", 0.3305, 0.9297, 0.084], ["H", "2i", 0.362, 0.3386, 0.2283], ["H", "2i", 0.4466, 0.8817, 0.3039], ["H", "2i", 0.4625, 0.5849, 0.3791], ["O", "2i", 0.2196, 0.681, 0.9095], ["O", "2i", 0.2486, 0.1912, 0.0429], ["F", "2i", 0.176, 0.6873, 0.4496], ["F", "2i", 0.3885, 0.127, 0.4677]], "relaxed_in": "r²SCAN+rVV10", "before_relaxation": {"source": "a measured one from the Crystallography Open Database", "space_group": "P-1", "cell": {"a": 7.281, "b": 7.973, "c": 11.647, "alpha": 91.59, "beta": 106.56, "gamma": 95.34}, "sites": [["C", "2i", 0.079, 0.1352, 0.3004], ["C", "2i", 0.0903, 0.7418, 0.5421], ["C", "2i", 0.0919, 0.2206, 0.5002], ["C", "2i", 0.1061, 0.8257, 0.7421], ["C", "2i", 0.1631, 0.34, 0.8629], ["C", "2i", 0.1711, 0.1585, 0.4199], ["C", "2i", 0.1927, 0.7637, 0.6624], ["C", "2i", 0.205, 0.8454, 0.8733], ["C", "2i", 0.2371, 0.3388, 0.9951], ["C", "2i", 0.2837, 0.662, 0.036], ["C", "2i", 0.2914, 0.4967, 0.0742], ["C", "2i", 0.3396, 0.7987, 0.1196], ["C", "2i", 0.354, 0.4786, 0.1971], ["C", "2i", 0.401, 0.7728, 0.2398], ["C", "2i", 0.4086, 0.6135, 0.2795], ["H", "2i", 0.0495, 0.3981, 0.8416], ["H", "2i", 0.1321, 0.226, 0.8292], ["H", "2i", 0.132, 0.909, 0.9138], ["H", "2i", 0.1415, 0.0931, 0.2482], ["H", "2i", 0.1595, 0.2368, 0.5811], ["H", "2i", 0.2598, 0.3965, 0.8321], ["H", "2i", 0.3189, 0.7365, 0.6887], ["H", "2i", 0.3327, 0.9048, 0.8882], ["H", "2i", 0.3355, 0.908, 0.0938], ["H", "2i", 0.3592, 0.3703, 0.2247], ["H", "2i", 0.4379, 0.865, 0.295], ["H", "2i", 0.4501, 0.5966, 0.3612], ["O", "2i", 0.2176, 0.6797, 0.916], ["O", "2i", 0.255, 0.2045, 0.0423], ["F", "2i", 0.1758, 0.6785, 0.4652], ["F", "2i", 0.3562, 0.1211, 0.4596]]}}, "measured": ["Measured at 298 K: a = 7.281 Å, b = 7.973 Å, c = 11.647 Å, α = 91.59°, β = 106.56° and γ = 95.34° (Ma et al., Acta Crystallographica E, 2010; COD 2228185). The relaxed volume is 8.2% smaller. In the measured cell, the relaxed fractional coordinates put every atom but H within 0.23 Å of its measured place, and every H within 0.35 Å. A measured place of H is often rough, above all where it was found with X-rays, which hardly see H and put it too near the atom that it is bonded to. One C atom's 2 nearest C in the measured crystal lie at a mean of 1.35 Å, and in the relaxed one the same atoms lie at a mean of 1.38 Å. Either the calculation or the measurement may be at fault, since published coordinates are often much less sure than the cell."], "notes_on_the_results": {"notes": ["DFT reaches this structure both by itself and after a learned potential has taken the relaxation's first steps. No distortion of lower symmetry was looked for, except any that an order of spins or orbitals brings, so the crystal may be unstable against one.", "Its volume ends 8% smaller than in the measured structure from which it began. The calculation leaves out thermal and zero-point expansion.", "The strongest bonds, judged by their lengths, form separate C₁₅H₁₂O₂F₂ groups, and the shortest contact between those is H–H at 2.21 Å. Between atoms other than H it is F–F at 2.67 Å.", "No moments survive from a start with parallel spins.", "The band gap is direct, at the zone-boundary point k = (0.5, 0, 0). The conduction bands are as low at a point near k = (−0.4, 0.06, 0.32), to within 0.01 eV. Here k is in the reciprocal axes of the conventional cell."]}, "run_times": {"relaxation_and_ground_state": ["The learned potential PET-MAD, first guess at the structure, which DFT may not use (62 atoms): 64 s on 4 vCPUs (AMD EPYC).", "r²SCAN+rVV10 single point, 2 runs (62 atoms, 18 k-points, spin-polarised): 19 to 21 s each on 16 vCPUs (Intel Xeon).", "r²SCAN+rVV10 relaxation, 5 runs (62 atoms): from 14 s (18 k-points, 2 steps) to 77 s (18 k-points, 13 steps) on 16 vCPUs, summing to 2.8 min.", "r²SCAN+rVV10 single point with band energies, 2 runs (62 atoms, 18 k-points): 12 s (bands at 27 k-points) and 18 s (bands at 54 k-points) on 16 vCPUs (AMD EPYC).", "Together these used 67 vCPU-minutes."]}}